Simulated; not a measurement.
{"formula": "Li2PbO3", "space_group": "C2/c", "property": "Seebeck coefficient against doping and temperature", "of": {"carriers": "electrons"}, "method": {"name": "Boltzmann equation at a constant relaxation time, on HSE06's bands with spin–orbit coupling, as our own script fitted them to its levels and r²SCAN's", "program": "The DFT code and BoltzTraP2 26.3.1", "known_error": "In our only tests with gaps over 1 eV in r²SCAN, on three oxides and TiCoSb, whose gaps reach 2.2 eV, it fell short of all 14 measured coefficients, typically by a third."}, "notes": ["BoltzTraP2 interpolated the bands from 407 k-points that symmetry leaves distinct, and misses further points near the edges by about 5 meV.", "Each mass is that of one parabolic band with as many electrons and the same conductivity or Seebeck coefficient.", "The values without an axis are for grains of all orientations side by side. In so low a symmetry the axes are the conductivity's principal ones, which are found anew at each doping and temperature.", "While one sign of carrier conducts, the coefficient depends on how the relaxation time changes with energy, and not on its length. The second set of values has scattering in proportion to the density of states, which in doped crystals missed measurements by more, nearly always falling short, and sometimes had the wrong sign.", "The highest power factor is sought among the dopings of 10¹⁷ to 10²¹ per cm³ that give the coefficient the carriers' own sign, and leave the Fermi level within 0.5 eV of the gap.", "Doping only moves the Fermi level in the static crystal's bands, which is crude at 10²¹ per cm³. Phonon drag and polarons are left out, and whether the crystal can be so doped or so heated isn't calculated.", "The remaining notes are on the crystal's structure and ground state.", "The gap in r²SCAN is typically 20 to 30% too narrow, by our tests."], "caution": "Some of these results are doubtful; see the notes after them.", "structure": {"cell": {"a": 5.478, "b": 9.491, "c": 10.162, "beta": 100.23}, "sites": [["Li", "4c", 0.25, 0.25, 0], ["Li", "4e", 0, 0.5849, 0.25], ["Li", "8f", 0.2286, 0.4245, 0.4988], ["Pb", "4e", 0, 0.2488, 0.25], ["Pb", "4e", 0, 0.9162, 0.25], ["O", "8f", 0.121, 0.0819, 0.1287], ["O", "8f", 0.1292, 0.4109, 0.1249], ["O", "8f", 0.131, 0.2463, 0.6285]], "relaxed_in": "r²SCAN", "starting_structure": "a calculated one from the Open Quantum Materials Database"}, "values": {"net_doping_per_cm3": [1e+18, 1e+19, 1e+20, 1e+21], "seebeck_coefficient_microvolt_per_K": {"300 K": [-377, -189, -57, null], "600 K": [-468, -274, -108, null], "900 K": [-522, -326, -147, null]}, "seebeck_coefficient_with_scattering_by_density_of_states_microvolt_per_K": {"300 K": [-326, -146, -32, null], "600 K": [-416, -224, -69, null], "900 K": [-468, -273, -100, null]}, "seebeck_coefficient_by_axis_microvolt_per_K": {"best conducting": {"300 K": [-378, -190, -57, null], "600 K": [-468, -274, -108, null], "900 K": [-523, -327, -148, null]}, "second": {"300 K": [-377, -189, -58, null], "600 K": [-468, -274, -108, null], "900 K": [-523, -327, -148, null]}, "third": {"300 K": [-377, -189, -56, null], "600 K": [-467, -273, -107, null], "900 K": [-521, -325, -146, null]}}, "conductivity_over_relaxation_time_1e18_per_ohm_m_s": {"300 K": [0.068, 0.67, 6.2, null], "600 K": [0.065, 0.64, 6.0, null], "900 K": [0.062, 0.61, 5.8, null]}, "conductivity_over_relaxation_time_by_axis_1e18_per_ohm_m_s": {"best conducting": {"300 K": [0.069, 0.68, 6.3, null], "600 K": [0.066, 0.66, 6.2, null], "900 K": [0.063, 0.63, 6.0, null]}, "second": {"300 K": [0.068, 0.67, 6.2, null], "600 K": [0.065, 0.65, 6.1, null], "900 K": [0.062, 0.62, 5.9, null]}, "third": {"300 K": [0.066, 0.65, 5.9, null], "600 K": [0.063, 0.62, 5.8, null], "900 K": [0.06, 0.59, 5.6, null]}}, "fermi_level_above_the_conduction_band_bottom_eV": {"300 K": [-0.05, 0.02, 0.18, null], "600 K": [-0.15, -0.02, 0.17, null], "900 K": [-0.28, -0.09, 0.14, null]}, "conductivity_mass_in_electron_masses": {"300 K": [0.42, 0.42, 0.46, null], "600 K": [0.44, 0.44, 0.47, null], "900 K": [0.46, 0.46, 0.49, null]}, "seebeck_mass_in_electron_masses": {"300 K": [0.4, 0.41, 0.42, null], "600 K": [0.41, 0.41, 0.42, null], "900 K": [0.42, 0.42, 0.43, null]}, "highest_power_factor_over_relaxation_time_1e10_W_per_m_K2_s": {"300 K": 2.6, "600 K": 7.1, "900 K": 13}, "doping_at_that_power_factor_per_cm3": {"300 K": 2e+19, "600 K": 6e+19, "900 K": 1e+20}, "seebeck_coefficient_at_that_power_factor_microvolt_per_K": {"300 K": -130, "600 K": -135, "900 K": -137}, "gap_of_these_bands_eV": 3.01}, "ground_state": {"method": "r²SCAN", "program": "dft", "energy_above_hull_meV_per_atom": 9, "magnetic_order": "none"}, "notes_on_the_results": {"notes": ["The bands are r²SCAN's, corrected by a fit to HSE06's own levels at 50 k-points. Near the edges the fit misses a point that is left out of it by about 11 meV, on average.", "The bands have a gap of 3.01 eV, against a gap of 2.14 eV in r²SCAN with spin–orbit coupling.", "Within 0.3 eV of their bottom, the conduction bands have minima at Γ (one valley). Near the valence band's top the fit misses one of HSE06's own levels by 41 meV.", "A null Seebeck coefficient at one doping is where the Fermi level would lie over 0.5 eV beyond the gap, which wasn't calculated.", "The remaining notes are on the crystal's structure and ground state.", "The crystal lies 9 meV per atom above another structure of this formula, one from the Materials Project in space group C2/c too but with its atoms arranged differently."]}, "run_times": {"this_property": ["r²SCAN+SOC single point with band energies, 8 runs (24 atoms, 40 k-points): from 18 s (bands at 47 k-points) to 49 s (bands at 82 k-points) on 16 vCPUs, summing to 3.8 min.", "Gaussian-process model of a hybrid's correction to the bands, 4 runs: 2 to 5 s each on 4 vCPUs (Intel Xeon), summing to 14 s.", "HSE06+SOC single point with band energies, 4 runs (24 atoms, 18 k-points, light settings): from 62 s (bands at 9 k-points) to 2.8 min (bands at 12 k-points) on 16 vCPUs, summing to 9.0 min.", "BoltzTraP2, band interpolation and Boltzmann transport (24 atoms, 20 bands, 407 irreducible k-points): 6 s on 4 vCPUs (Intel Xeon).", "BoltzTraP2, band interpolation and search for valleys (24 atoms, 20 bands, 407 irreducible k-points): 3 s on 4 vCPUs (Intel Xeon).", "Together these used 3.5 vCPU-hours."]}}